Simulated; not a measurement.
{"formula": "Na2ZnGeO4", "space_group": "Pc", "property": "effective masses", "method": {"name": "r²SCAN without spin–orbit coupling or phonons, as the bare bands' conductivity masses, averaged over each edge's carriers at 300 K", "program": "The DFT code and BoltzTraP2 26.3.1", "known_error": "We have no test on bands as narrow as its holes', whose masses depend strongly on the functional, and whose real carriers often hop as small polarons, while in our tests the electrons' masses of 12 semiconductors were 8% off HSE06's."}, "notes": ["A carrier's mass is the harmonic mean over directions.", "The distance to the next band is the least at one k-point, among the states within 0.1 eV of the edge.", "Coordinates of k are in the reciprocal axes of the conventional cell.", "The remaining notes are on the crystal's structure and ground state.", "The gap in r²SCAN is typically 20 to 30% too narrow, by our tests."], "structure": {"cell": {"a": 5.314, "b": 5.573, "c": 8.9, "beta": 126.57}, "sites": [["Na", "2a", 0, 0.1793, 0], ["Na", "2a", 0.2526, 0.3197, 0.7552], ["Zn", "2a", 0.5157, 0.1864, 0.5054], ["Ge", "2a", 0.7675, 0.3157, 0.2527], ["O", "2a", 0.1222, 0.2939, 0.2784], ["O", "2a", 0.4788, 0.1544, 0.0501], ["O", "2a", 0.658, 0.3795, 0.7268], ["O", "2a", 0.8331, 0.206, 0.4584]], "relaxed_in": "r²SCAN", "starting_structure": "a measured one from the Crystallography Open Database"}, "values": {"electron_mass_mₑ": 0.39, "electron_masses_by_direction_mₑ": {"along b": 0.37, "along a": 0.39, "normal to the ab plane": 0.4}, "electron_density_of_states_mass_mₑ": 0.38, "effective_density_of_conduction_states_at_300_K_per_cm3": 5.9e+18, "conduction_bottom_at": "Γ", "distance_to_the_next_conduction_band_eV": 3.26, "hole_mass_mₑ": 7.8, "hole_masses_by_direction_mₑ": {"at 3° from c": 5.4, "along b": 6.5, "at 3° from the normal to the bc plane": 22}, "hole_density_of_states_mass_mₑ": 11, "effective_density_of_valence_states_at_300_K_per_cm3": 9.2e+20, "valence_top_at": "near k = (0.21, 0.5, −0.05)", "distance_to_the_next_valence_band_eV": 0.0}, "ground_state": {"method": "r²SCAN", "program": "dft", "energy_above_hull_meV_per_atom": 0, "magnetic_order": "none"}, "run_times": {"this_property": ["r²SCAN single point with band energies, 6 runs (16 atoms, 48 k-points): from 10 s (bands at 58 k-points) to 22 s (bands at 320 k-points) on 16 vCPUs (AMD EPYC), summing to 94 s.", "r²SCAN single point with band energies (16 atoms, 48 k-points, bands at 1 k-point): 12 s on 4 vCPUs (AMD EPYC).", "BoltzTraP2, band interpolation and Boltzmann transport (16 atoms, 7 bands, 561 irreducible k-points): 26 s on 4 vCPUs (Intel Xeon).", "Together these used 28 vCPU-minutes."]}}